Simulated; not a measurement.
{"formula": "Sc2Pd5Al", "space_group": "Pbam", "property": "electric field gradients and quadrupole couplings", "method": {"name": "r²SCAN", "program": "our DFT code", "known_error": "In our tests on 74 crystals, 83 quadrupole couplings of various elements lay typically 10% from the measured ones, and within 25% four times in five, though small ones can be far off."}, "notes": ["The gradients are for atoms at rest. Vzz is the tensor's principal value of largest size. A coupling is the size of eQVzz/h, for the isotope's tabulated quadrupole moment Q (Stone, IAEA, INDC(NDS)-0833, 2021). A site's number counts its element's sites in the structure's order."], "caution": "Some of these results are doubtful; see the notes after them.", "structure": {"cell": {"a": 5.587, "b": 10.922, "c": 4.135}, "sites": [["Sc", "4g", 0.1786, 0.1416, 0], ["Pd", "2b", 0, 0, 0.5], ["Pd", "4g", 0.1834, 0.3948, 0], ["Pd", "4h", 0.0715, 0.7446, 0.5], ["Al", "2d", 0, 0.5, 0.5]], "relaxed_in": "r²SCAN", "starting_structure": "a calculated one from the Alexandria database"}, "values": {"sites": {"Sc": {"Vzz_1e21_V_per_m2": -0.45, "asymmetry": 0.33, "isotope": "45Sc", "quadrupole_coupling_size_MHz": 2.41, "highest_NQR_line_MHz": 0.511}, "Pd1": {"Vzz_1e21_V_per_m2": -8.82, "asymmetry": 0.24, "isotope": "105Pd", "quadrupole_coupling_size_MHz": 141, "highest_NQR_line_MHz": 41.8}, "Pd2": {"Vzz_1e21_V_per_m2": 4.59, "asymmetry": 0.57, "isotope": "105Pd", "quadrupole_coupling_size_MHz": 73.2, "highest_NQR_line_MHz": 20.8}, "Pd3": {"Vzz_1e21_V_per_m2": -8.15, "asymmetry": 0.87, "isotope": "105Pd", "quadrupole_coupling_size_MHz": 130, "highest_NQR_line_MHz": 35.1}, "Al": {"Vzz_1e21_V_per_m2": -1.52, "asymmetry": 0.74, "Vzz_axis": "along c", "isotope": "27Al", "quadrupole_coupling_size_MHz": 5.4, "highest_NQR_line_MHz": 1.49}}}, "ground_state": {"method": "r²SCAN", "program": "our DFT code", "energy_above_hull_meV_per_atom": 0, "magnetic_order": "none"}, "notes_on_the_results": {"notes": ["By Löwdin's projections, Al's p orbital along the axis of Vzz holds 0.88 electrons, and the two across it 0.83 each on average. These counts move charge from anions to cations, so they compare only between sites with like neighbours, and to about 0.03 electron. In our tests an imbalance of under 0.2 electron followed the gradient poorly.", "The gradient at Pd1, Pd2 and Pd3 is what is left of large parts that cancel. In our repeats of gradients over 0.3 × 10²¹ V/m² that passed our other checks, our DFT code's and VASP's sizes differed by over a quarter at 3 of 36 sites of Pd and 12 of 55 of Pt.", "At Sc, Pd1, Pd2 and Pd3, a coarser mesh of k-points may change the gradient by up to a quarter, or by 0.04 × 10²¹ V/m² where it is small.", "Where the asymmetry is near 1, Vzz's sign and axis say little."]}, "run_times": {"this_property": ["Our DFT code, r²SCAN single point with electric field gradients, 2 runs (16 atoms): 14 s (378 k-points) and 22 s (704 k-points) on 16 vCPUs (AMD EPYC).", "Our DFT code, r²SCAN single point (16 atoms, 378 k-points): 22 s on 16 vCPUs (AMD EPYC).", "Together these used 15 vCPU-minutes."]}}